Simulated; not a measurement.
{"formula": "ScPd6Au5", "space_group": "Immm", "property": "Bader charges", "method": {"name": "r²SCAN, with Bader's analysis of the density", "program": "our DFT code", "known_error": "In our tests on over 100 crystals, our DFT code's and VASP's mean charges of an element differed by 0.01 e in the median, and by about 0.3 e at most, in perchlorates, where our DFT code's match a calculation with all the electrons."}, "notes": ["Sites are numbered by element in the order of the structure's list, and are given only where an element's atoms differ by 0.05 e or more.", "A Bader charge is not an oxidation state: in a salt it's usually smaller, and in an alloy it also counts how the atoms share the space.", "Our own script averages the atoms' charges, and gives any maximum of the density on a bond between two like atoms of a non-metal or metalloid to those atoms.", "Electrons between the atoms, as in an electride, count as an atom's unless the density has a maximum there.", "The values leave out spin–orbit coupling."], "structure": {"cell": {"a": 4.135, "b": 7.678, "c": 12.276}, "sites": [["Sc", "2a", 0, 0, 0], ["Pd", "4h", 0, 0.252, 0.5], ["Pd", "8l", 0, 0.2482, 0.1654], ["Au", "2d", 0.5, 0, 0.5], ["Au", "4i", 0, 0, 0.3332], ["Au", "4j", 0.5, 0, 0.1648]], "relaxed_in": "r²SCAN", "starting_structure": "a calculated one from the Alexandria database"}, "values": {"mean_charges_e": {"Sc": 1.7, "Pd": -0.1, "Au": -0.22}, "charges_of_unlike_sites_e": {"Pd1": -0.17, "Pd2": -0.07, "Au1": -0.12, "Au2": -0.13, "Au3": -0.36}, "mean_basin_volumes_Å3": {"Sc": 9.8, "Pd": 15.9, "Au": 17.9}}, "ground_state": {"method": "r²SCAN", "program": "our DFT code", "energy_above_hull_meV_per_atom": 0, "magnetic_order": "none"}, "run_times": {"this_property": ["Our DFT code, r²SCAN single point with Bader charges (12 atoms, 540 k-points): 13 s on 16 vCPUs (AMD EPYC)."]}}